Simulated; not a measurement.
{"formula": "Ni4Cu5", "space_group": "I4/mmm", "property": "orbital make-up of the electronic states", "method": {"name": "r²SCAN, with Löwdin's projections of the states", "program": "our DFT code", "known_error": "In our tests on 61 crystals, our DFT code and VASP agreed within 0.05 eV on a centre and 1 point on a share nine times in ten, but another choice of orbitals often changes a share by 10 to 60% of itself, and typically moves a centre by 0.1 eV, or by 0.3 for an early metal's d and 0.7 for a metal's p."}, "notes": ["Our DFT code projects the states on free atoms' orbitals, made orthogonal by Löwdin's method, and our own script averages over energy, so counts and shares are approximate.", "A shell's centre is the mean energy of the middle 80% of its filled states, over all its element's atoms, and its marks are the means around their 10% and 90% points. Its count includes its share of the bonds, so a formally empty shell has one too.", "Energies are from the Fermi level, and states are counted down to −12 eV. A shell may have gaps between its marks, so its centre is a mean and needn't be a level. Weight in a distant band can pull a mark far out, and the centre too.", "Densities of states are of both spins, and are converged to about 5%, except beside narrow peaks and in dips. Those at the Fermi level are averaged over about 0.1 eV, so beside a steep edge they take in its tail.", "The rest of the states lies in shells that aren't named, such as most elements' outer s, or in no orbital, as between the atoms. Most metals' empty p shells aren't projected on, so their neighbours' counts and shares take in part of that weight."], "caution": "The crystal's structure or ground state is in some doubt; see the notes after the results.", "values": {"filled_shells": {"Ni 3d": {"electrons_per_atom": 8.9, "centre_eV": -1.79, "lower_mark_eV": -3.9, "upper_mark_eV": -0.5}, "Cu 3d": {"electrons_per_atom": 9.8, "centre_eV": -2.94, "lower_mark_eV": -4.5, "upper_mark_eV": -1.4}}, "states_at_the_fermi_level_per_eV_per_atom": 0.59, "mean_states_per_eV_per_atom_in_ranges_from_the_fermi_level": {"−1.5 to 0 eV": 1.78, "−0.3 to 0 eV": 0.91, "0 to 0.3 eV": 0.57, "0 to 1.5 eV": 0.39}, "shares_at_the_fermi_level_percent": {"Ni 3d": 66, "Cu 3d": 15, "the rest": 20}, "states_at_the_fermi_level_per_eV_per_atom_of_its_element": {"Ni 3d": 0.87, "Cu 3d": 0.15}}, "structure": {"cell": {"a": 7.461, "c": 3.551}, "sites": [["Ni", "8i", 0.3397, 0, 0], ["Cu", "2a", 0, 0, 0], ["Cu", "8h", 0.3325, 0.3325, 0]], "relaxed_in": "r²SCAN", "starting_structure": "a calculated one from the Alexandria database"}, "ground_state": {"method": "r²SCAN", "program": "our DFT code", "energy_above_hull_meV_per_atom": 44, "magnetic_order": "antiferromagnetic"}, "notes_on_the_results": {"notes": ["Within 1.5 eV of the Fermi level the density of states, per eV and atom and averaged over about 0.1 eV, is highest (2.68) at −0.90 eV. Within 1.5 eV of the Fermi level it is lowest (0.28) at +1.20 eV.", "The remaining notes are on the crystal's structure and ground state.", "DFT often gives a metal weak moments that the real one lacks, so this one's may not be real.", "In its magnetic order, a distortion strains the crystal by up to 0.3%, which is averaged out in the structure that is given."]}, "run_times": {"this_property": ["Our DFT code, r²SCAN single point with density of states (18 atoms, 484 k-points, 2,800-point k-mesh for the density of states, spin-polarised): 4.3 min on 16 vCPUs (AMD EPYC)."]}}